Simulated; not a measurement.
{"formula": "Ba8Mg2In", "space_group": "Immm", "property": "relaxed structure and formation energy", "method": {"name": "r²SCAN", "program": "dft", "known_error": "On alloys and other crystals with few anions or none in our tests, it missed measured formation enthalpies by 0.05 eV per atom and volumes by 1.5% on average. Its competing phases and elements may have used any of our builds. Put on one zero, their energies agreed within 0.13 meV per atom in nine of ten, but about one magnetic run in fifty ended in another state."}, "notes": ["A learned potential took the relaxation's first steps, and DFT finished it. No distortion of lower symmetry was looked for, except any that an order of spins or orbitals brings, so the crystal may be unstable against one.", "The hull is built from a list of measured and predicted phases of these elements, in the same method. Most of those were relaxed by a learned potential and then loosely by DFT, which in a few left the potential's cell as it was.", "The states at the Fermi level are averaged over about 0.1 eV.", "A label such as Ba1 counts that element's sites, in the structure's order.", "The formation energy is relative to bcc Ba, hcp Mg and tetragonal In."], "caution": "Some of these results are doubtful; see the notes after them.", "values": {"formation_energy_eV_per_atom": -0.075, "energy_above_hull_meV_per_atom": 79, "cohesive_energy_eV_per_atom": 2.09, "band_gap_eV": 0.0, "states_at_fermi_level_per_eV_per_atom": 0.7, "unenhanced_sommerfeld_coefficient_mJ_per_K2_per_mol_of_atoms": 1.66, "density_g_per_cm3": 3.95, "volume_Å3_per_atom": 48.26, "magnetic_order": "ferromagnetic", "kind_of_order_is_decided_in_this_method": false, "net_moment_μB_per_formula_unit": 3.4, "dimensions_of_bonding": 3, "is_polar": false, "nearest_neighbours_Å": {"Ba–Mg": 3.74, "Ba–Ba": 3.8, "Ba–In": 3.91}, "neighbours": {"Ba1": "7 Ba (1 at 3.80, 2 at 3.97 and 4 at 4.10 Å), 2 Mg at 4.00 Å and 2 In at 4.20 Å", "Ba2": "8 Ba (2 at 3.97, 4 at 4.04 and 2 at 4.29 Å), 2 In at 3.97 Å and 2 Mg at 4.23 Å [distorted cuboctahedron]", "Ba3": "3 Mg (2 at 3.74 and 1 at 3.93 Å), 1 In at 3.91 Å and 6 Ba (2 at 4.04, 2 at 4.10 and 2 at 4.29 Å)", "Mg": "10 Ba at 3.74 to 4.23 Å", "In": "12 Ba (4 at 3.91, 4 at 3.97 and 4 at 4.20 Å) [cuboctahedron]"}, "lowest_mixture_of_other_formulas": [{"formula": "Ba", "share_of_atoms": 0.405}, {"formula": "Ba28In11", "space_group": "Imm2", "share_of_atoms": 0.322, "formation_energy_eV_per_atom": -0.395, "structure_is_by_analogy": true}, {"formula": "BaMg2", "space_group": "P6_3/mmc", "share_of_atoms": 0.273, "formation_energy_eV_per_atom": -0.097, "structure_is_from": "the Materials Project"}], "energy_above_that_mixture_meV_per_atom": 79}, "structure": {"cell": {"a": 5.953, "b": 9.742, "c": 18.308}, "sites": [["Ba", "4g", 0, 0.3048, 0], ["Ba", "4i", 0, 0, 0.1437], ["Ba", "8l", 0, 0.22, 0.3469], ["Mg", "4j", 0.5, 0, 0.3079], ["In", "2b", 0, 0.5, 0.5]], "relaxed_in": "r²SCAN", "before_relaxation": {"source": "a calculated one from the Alexandria database", "space_group": "Immm", "cell": {"a": 6.121, "b": 10.249, "c": 17.242}, "sites": [["Ba", "4g", 0, 0.3215, 0], ["Ba", "4i", 0, 0, 0.1333], ["Ba", "8l", 0, 0.2225, 0.3445], ["Mg", "4j", 0.5, 0, 0.3074], ["In", "2b", 0, 0.5, 0.5]]}}, "notes_on_the_results": {"notes": ["Another structure of this formula, one from Alexandria in space group C2/m, lies 54 meV per atom below the crystal. That structure has a formation energy of −0.129 eV per atom and 51.0 Å³ per atom, and is listed with 11 atoms in its primitive cell. On its own mesh of k-points, that structure's gap is zero in r²SCAN.", "The magnetic order is undecided, since the lowest states are too close to rank with confidence. DFT often gives a metal weak moments that the real one lacks, so this one's may not be real."]}, "run_times": {"relaxation_and_ground_state": ["The learned potential PET-MAD, first guess at the structure, which DFT may not use (11 atoms): 19 s on 4 vCPUs (Intel Xeon).", "r²SCAN single point, 2 runs (11 atoms): 32 s (96 k-points, light settings) and 46 s (24 k-points, spin-polarised) on 4 vCPUs (Intel Xeon).", "r²SCAN single point, 10 runs (spin-polarised, light settings): from 19 s (11 atoms, 96 k-points) to 7.0 min (44 atoms, 36 k-points) on 16 vCPUs, summing to 16 min.", "r²SCAN relaxation, 4 runs (spin-polarised): from 58 s (11 atoms, 192 k-points, 2 steps) to 17 min (22 atoms, 40 k-points, 14 steps) on 16 vCPUs (Intel Xeon), summing to 28 min.", "r²SCAN single point with band energies (11 atoms, 192 k-points, bands at 77 k-points, spin-polarised): 76 s on 16 vCPUs (Intel Xeon).", "Together these used 12 vCPU-hours."]}}